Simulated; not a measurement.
{"formula": "SrSe2", "space_group": "Pnma", "property": "orbital make-up of the electronic states", "method": {"name": "r²SCAN+rVV10, with Löwdin's projections of the states", "program": "our DFT code", "known_error": "In our tests on 61 crystals, our DFT code and VASP agreed within 0.05 eV on a centre and 1 point on a share nine times in ten, but another choice of orbitals often changes a share by 10 to 60% of itself, and typically moves a centre by 0.1 eV, or by 0.3 for an early metal's d and 0.7 for a metal's p."}, "notes": ["Our DFT code projects the states on free atoms' orbitals, made orthogonal by Löwdin's method, and our own script averages over energy, so counts and shares are approximate.", "A shell's centre is the mean energy of the middle 80% of its filled states, over all its element's atoms, and its marks are the means around their 10% and 90% points. Its count includes its share of the bonds, so a formally empty shell has one too.", "Energies are from the valence-band top, and states are counted down to −17 eV. A shell may have gaps between its marks, so its centre is a mean and needn't be a level. Weight in a distant band can pull a mark far out, and the centre too.", "The shares of the highest filled and the lowest empty state are means over any states that are degenerate with them. Those within 0.3 eV can differ, since a flatter band nearby can outweigh that state.", "The rest of the states lies in shells that aren't named, such as most elements' outer s, or in no orbital, as between the atoms. Most metals' empty p shells aren't projected on, so their neighbours' counts and shares take in part of that weight.", "The empty d shell of Sr is projected on for the shares, and not for the counts.", "The d shell of Sr is wide enough to take in part of the neighbours' states, so its weight in the filled states can be too high.", "These states are calculated without spin–orbit coupling, which would split Se 4p."], "caution": "The crystal's structure or ground state is in some doubt; see the notes after the results.", "values": {"filled_shells": {"Se 4p": {"electrons_per_atom": 4.7, "centre_eV": -2.26, "lower_mark_eV": -4.8, "upper_mark_eV": -0.6}}, "shares_within_0.3_eV_of_the_valence_band_top_percent": {"Se 4p": 86, "Sr 4d": 7, "the rest": 7}, "shares_within_0.3_eV_of_the_conduction_band_bottom_percent": {"Se 4p": 82, "Sr 4d": 7, "the rest": 10}, "shares_of_the_highest_filled_state_percent": {"Se 4p": 89, "Sr 4d": 5, "the rest": 6}, "shares_of_the_lowest_empty_state_percent": {"Se 4p": 78, "Sr 4d": 5, "the rest": 17}}, "structure": {"cell": {"a": 7.413, "b": 4.055, "c": 10.375}, "sites": [["Sr", "4c", 0.1822, 0.25, 0.1502], ["Se", "4c", 0.0976, 0.25, 0.4577], ["Se", "4c", 0.1364, 0.25, 0.8432]], "relaxed_in": "r²SCAN+rVV10", "starting_structure": "a calculated one from the Alexandria database"}, "ground_state": {"method": "r²SCAN+rVV10", "program": "our DFT code", "energy_above_hull_meV_per_atom": 73, "magnetic_order": "none"}, "notes_on_the_results": {"notes": ["The remaining notes are on the crystal's structure and ground state.", "Another structure of this formula, one built by analogy in space group I4/mcm, lies 67 meV per atom below the crystal.", "At its size, the gap in r²SCAN+rVV10 is typically 20 to 40% too narrow, by our tests, and can be under half the real one."]}, "run_times": {"this_property": ["Our DFT code, r²SCAN+rVV10 single point with density of states, 2 runs (12 atoms, 84 k-points, 672-point k-mesh for the density of states): 32 to 43 s each on 16 vCPUs.", "Of these, the runs added for the analysis of the shells (methods run: r²SCAN+rVV10) used 11 vCPU-minutes.", "Of these, the runs added for the analysis of the band edges (methods run: r²SCAN+rVV10) used 8.5 vCPU-minutes.", "A calculation may also rest on runs that weren't added for it."]}}